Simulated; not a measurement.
{"formula": "Pd3Cu2Au2", "space_group": "C2/m", "property": "band gap", "method": {"name": "HSE06, without phonons or spin–orbit coupling", "program": "dft", "known_error": "In our tests HSE06 closed several narrow gaps, of up to 0.3 eV, and an optical one of 0.75 eV. A zero can also be false where the real crystal has a lower symmetry."}, "structure": {"cell": {"a": 8.806, "b": 3.957, "c": 5.942, "beta": 95.39}, "sites": [["Pd", "2a", 0, 0, 0], ["Pd", "4i", 0.2895, 0, 0.8418], ["Cu", "4i", 0.1375, 0, 0.4261], ["Au", "4i", 0.4181, 0, 0.2937]], "relaxed_in": "r²SCAN", "starting_structure": "a calculated one from the Alexandria database"}, "values": {"band_gap_eV": 0.0, "band_gap_with_spin_orbit_eV": null}, "ground_state": {"method": "r²SCAN", "program": "dft", "energy_above_hull_meV_per_atom": 20, "band_gap_eV": 0.0, "band_gap_with_spin_orbit_eV": 0.0, "magnetic_order": "none"}, "notes_on_the_results": {"notes": ["HSE06 with spin–orbit coupling wasn't run, since so plain a metal would have no gap with it either."]}, "run_times": {"this_property": ["HSE06 single point with band energies (7 atoms, 162 k-points, bands at 12 k-points): 24 s on 16 vCPUs (AMD EPYC)."]}}